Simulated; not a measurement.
{"formula": "CsK2CoO2", "space_group": "I4/mmm", "property": "phonon spectrum", "method": {"name": "harmonic phonons by finite displacements in r²SCAN", "program": "The DFT code for the forces and phonopy 4.13 for the interpolation, with our own scripts for the force constants and sums", "known_error": "Our tests against measurement had no spectrum whose electrons changed their state."}, "notes": ["Those differ slightly, which adds to the error of any difference between the runs, and can by itself fail a check.", "Wavevectors q are in the reciprocal axes of the conventional cell.", "The remaining notes are on the crystal's structure and ground state.", "r²SCAN can choose the wrong magnetic order, or give one to a crystal that really has none."], "caution": "Some of these results are doubtful; see the notes after them.", "structure": {"cell": {"a": 5.261, "c": 9.741}, "sites": [["Cs", "2a", 0, 0, 0], ["K", "4d", 0, 0.5, 0.25], ["Co", "2b", 0, 0, 0.5], ["O", "4e", 0, 0, 0.3212]], "relaxed_in": "r²SCAN", "starting_structure": "a calculated one from the Materials Project"}, "values": {"has_imaginary_modes": null, "highest_frequency_cm-1": null, "mean_frequency_cm-1": null, "zero_point_energy_meV_per_atom": null, "vibrational_entropy_J_per_K_mol_atoms": null, "isochoric_heat_capacity_J_per_K_mol_atoms": null}, "ground_state": {"method": "r²SCAN", "program": "dft", "energy_above_hull_meV_per_atom": 0, "magnetic_order": "antiferromagnetic"}, "notes_on_the_results": {"notes": ["The spectrum isn't settled, since shifts of the atoms by about 0.003 Å changed the energy or the moments by more than harmonic forces allow.", "So the following numbers, which the forces give all the same, don't count as values. They may be far off, and show neither that the crystal is stable nor that it would distort. They were found by frozen waves at 5 distinct wavevectors, interpolated by phonopy from a superlattice that is at least 10 Å across. Its magnetic state has less symmetry than its space group, as has any distortion that comes with it, which can split modes, and where it makes two kinds of one named point, the softer is listed. The lowest mode is 278i cm⁻¹ at the zone-boundary point q = (0, 0, 1).", "At Γ the optical modes are at 271i, 47, 65 (×2), 69, 118, 135, 142, 142, 144, 163, 235, 235, 648 and 711 cm⁻¹. That is without the field of a longitudinal wave, with which the highest is 775 cm⁻¹. No mode elsewhere is higher.", "On the zone's boundary, where a wave doubles the cell, the lowest mode at each point is 278i cm⁻¹ at q = (0, 0, 1), 251i cm⁻¹ at q = (1/2, 1/2, 0) and 155i cm⁻¹ at q = (1/2, 0, 1/2).", "With every imaginary mode, which is 12.2% of all, taken as a real one of the same size, the sums over the zone give a mean frequency of 188 cm⁻¹, a zero-point energy of 35.0 meV per atom, and at 298 K an entropy of 38.3 and a heat capacity of 22.5 J/(K·mol of atoms). The lowest gap in the spectrum runs from 271 to 631 cm⁻¹.", "The remaining notes are on the crystal's structure and ground state.", "In rougher runs, whose k-points may differ, another magnetic order lies only 0.5 meV per Co above the one that is given, and has a gap in r²SCAN that is about 0.3 eV narrower.", "Without a U, the gap in r²SCAN of a compound with moments on an open d shell can be several times too narrow."]}, "run_times": {"this_property": ["r²SCAN single point (12 atoms, 108 k-points, spin-polarised): 29 s on 4 vCPUs (AMD EPYC).", "r²SCAN single point, 25 runs (spin-polarised): from 1.7 min (12 atoms, 108 k-points) to 14 min (24 atoms, 54 k-points) on 16 vCPUs (AMD EPYC), summing to 2.6 h.", "r²SCAN single point, 4 runs (24 atoms, 54 k-points, spin-polarised): 2.5 to 4.0 min each on 16 vCPUs (AMD EPYC), summing to 12 min.", "PBEsol+U single point, 5 runs (12 atoms, spin-polarised): from 7 s (3×3×3 k-mesh, light settings) to 20 s (144 k-points) on 4 vCPUs (AMD EPYC), summing to 57 s.", "PBEsol+U search for the lowest filling of the orbitals, 2 runs (12 atoms, 8 k-points, spin-polarised, light settings): 6 to 13 s each on 4 vCPUs (AMD EPYC).", "PBEsol+U relaxation (12 atoms, 36 k-points, spin-polarised, 5 steps): 17 s on 4 vCPUs (AMD EPYC).", "PBEsol+U single point with band energies (12 atoms, 144 k-points, bands at 55 k-points, spin-polarised): 11 s on 16 vCPUs (AMD EPYC).", "PBEsol+U single point with band energies (12 atoms, 144 k-points, bands at 23 k-points, spin-polarised): 22 s on 4 vCPUs (AMD EPYC).", "PBEsol+U DFPT permittivity and Born charges with their ground state (12 atoms, 60 k-points, 160-point k-mesh for the field's response in a reduced basis, 400-point k-mesh for the sum of the electric susceptibility, spin-polarised): 3.2 min on 16 vCPUs (AMD EPYC).", "phonopy, phonon spectrum and thermal properties from given force constants (6 atoms): 2 s on 4 vCPUs (AMD EPYC).", "Together these used 47 vCPU-hours."]}}